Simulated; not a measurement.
{"material": "amorphous SiO₂/largely crystalline HfO₂ with an oxide layer of 75% Lu and 25% Rb", "family": "dipole layers between amorphous silica and largely crystalline hafnia", "design": {"dopant": "Rb", "codopant": "Lu", "share": 75}, "added_cations_1e14_per_cm2": {"Lu": 5.44, "Rb": 1.81}, "method": "Learned potentials made this structure. NEP89 quenched the two films, and PET-MAD relaxed them, and then, with every mass set to 25 u, melted the middle of the stack at 5000 K, held it at 3200 K for 4.5 ps, cooled it to 1400 K in 9 ps and then to 100 K, and relaxed it. r²SCAN at 500 eV (PAW, Γ point, dipole correction) then relaxed it for up to 12 steps, towards 0.12 eV/Å. Atoms tagged 0 stayed where the potentials put them, and those tagged 2 moved as one body. The undoped stacks' and crystalline oxides' values were calculated beforehand in the DFT code, with the same PAW files. A threshold shift is the vacuum step of a blank, which is the same stack with a layer of HfO₂, less this stack's.", "check_against_measurements": "This method missed its check: for six elements, differences between mean shifts were 0.32 V off, where 0.25 was allowed and predicting no change gives 0.44. That supports a large change's direction, and not its size. The other quantities are unchecked. No measured shift was compared for Lu. No measured shift was compared for Rb.", "limits": "There is no silicon channel, gate metal or fixed charge, and the layer was put at the interface by hand. The potentials have no explicit long-range electrostatics. PET-MAD's energies favour large dipoles more than r²SCAN's do, so it probably exaggerates differences between layers. The slab's free faces can set its gap. The melt's height is fixed by an assumed volume for each oxide, which the added thickness mostly repeats.", "note": "This is one small glass. Its step scatters from glass to glass by 0.6 to 1.2 V, depending on the layer, so only the mean of many is a prediction. A state's shares are as the DFT code divides it among the atoms, and another division would give other shares.", "zero_of_the_shifts": "The blank only adds HfO₂ to HfO₂, which should shift nothing, yet its vacuum step lies 0.26 ± 0.05 V from that of the stack with no layer, for an unknown cause. So the zero of these shifts is unsure by about that much, and those from the blank were mostly more negative than the measured ones.", "threshold_shift_of_all_cells_V": {"mean": -0.663, "standard_error": 0.092, "cells": 127, "mean_from_the_stack_with_no_layer": -0.401}, "r2SCAN": {"vacuum_step_hafnia_less_silica_eV": -1.866, "slab_gap_eV": 4.153, "highest_filled_state_shares": {"Si": 0.04, "O": 0.88, "Hf": 0.0, "Lu": 0.09, "Rb": 0.0}, "lowest_empty_state_shares": {"Si": 0.0, "O": 0.41, "Hf": 0.57, "Lu": 0.01, "Rb": 0.0}, "threshold_shift_V": 0.387, "largest_force_left_eV_per_angstrom": 0.867, "dopants": {"Lu": {"effective_coordination_number": 4.9, "oxygen_bond_angstrom": 2.176, "share_of_its_oxygens_on_Si": 0.42, "share_of_its_oxygens_on_Hf": 0.58}, "Rb": {"effective_coordination_number": 5.07, "oxygen_bond_angstrom": 3.001, "share_of_its_oxygens_on_Si": 0.7, "share_of_its_oxygens_on_Hf": 0.4}}, "Si_O_Si_bridges": 43, "oxygens_on_one_Si": 10, "O_O_bonds": 0}, "structure_from_the_learned_potentials": {"cell_angstrom": [10.5, 10.5, 29.0], "elements": "Si O Si O O O O O O Si O O Si O O O Si O O O Si O O O Si O O O O O Si O Si Si Si Si Si Si O O O O O Si Si O O O Si O O Si O Si Si O O Si O Si O O O O Si O O O O O Si O O Hf O O O O O O O O Hf Hf O Hf O O Hf O O O O O O O O O Hf Hf Hf Hf Hf Hf Hf O Hf O O O O O Hf Hf Hf Hf O O O Hf O O O Hf O O O Hf O O O O O Hf Hf O O O O Hf O Hf O O O Lu Lu O O O O O Rb Lu Lu O Lu Lu O O O Rb", "tags": "001010011000010001111111000001010000111000110110110101100110010001101110211221221112112121212112221212111221111211212211222211222212122112121221111111111111111111", "positions_angstrom": [[4.132, 8.754, 5.806], [2.688, 8.373, 5.104], [8.728, 9.561, 12.669], [7.721, 10.191, 6.167], [5.291, 4.934, 15.732], [3.812, 10.216, 6.414], [1.936, 1.716, 5.924], [4.34, 2.395, 10.15], [4.742, 8.032, 12.174], [5.612, 3.394, 6.518], [0.353, 2.418, 8.014], [10.269, 0.332, 6.52], [8.254, 7.881, 8.341], [9.263, 2.62, 10.223], [8.756, 3.938, 7.776], [3.432, 5.638, 8.224], [9.342, 2.672, 8.608], [2.179, 3.633, 10.156], [2.991, 6.107, 11.624], [6.797, 1.77, 10.091], [3.393, 7.706, 11.351], [6.2, 4.228, 10.681], [8.551, 0.387, 11.677], [1.333, 6.182, 9.709], [0.407, 1.832, 6.476], [3.043, 1.366, 8.194], [9.001, 9.326, 8.324], [4.945, 4.82, 6.094], [0.233, 7.231, 5.425], [9.793, 8.446, 12.246], [9.237, 6.753, 5.864], [3.5, 7.815, 9.734], [8.638, 3.799, 6.149], [2.546, 6.866, 8.849], [3.883, 5.871, 6.669], [1.753, 7.31, 5.951], [2.186, 0.042, 11.809], [8.083, 1.812, 11.083], [2.025, 0.944, 10.459], [9.83, 2.774, 5.648], [2.514, 5.866, 5.774], [5.71, 3.415, 8.122], [0.597, 5.065, 11.875], [4.091, 0.427, 13.82], [7.04, 8.724, 5.948], [7.722, 2.829, 12.308], [9.116, 10.095, 14.182], [8.46, 1.379, 8.13], [5.766, 2.984, 9.713], [1.102, 0.445, 12.9], [4.424, 7.41, 6.694], [6.369, 5.629, 14.725], [5.634, 8.903, 5.144], [7.102, 4.361, 12.061], [1.826, 5.087, 10.886], [9.16, 6.843, 7.487], [8.917, 5.226, 5.436], [2.826, 2.128, 9.675], [8.202, 7.319, 9.807], [3.354, 1.25, 6.625], [6.888, 8.104, 7.47], [5.841, 7.191, 14.369], [7.098, 3.296, 5.852], [4.581, 2.198, 6.114], [8.854, 0.055, 7.28], [4.532, 1.762, 14.587], [7.273, 8.788, 12.705], [1.863, 7.658, 7.571], [8.292, 5.393, 11.999], [6.199, 4.754, 13.35], [5.843, 8.432, 13.312], [8.114, 7.74, 5.201], [9.13, 1.485, 23.842], [6.788, 1.59, 18.512], [8.02, 5.042, 20.219], [6.321, 1.482, 23.892], [9.131, 4.987, 23.839], [8.031, 8.431, 20.184], [1.391, 3.234, 22.08], [3.886, 8.483, 23.843], [5.261, 8.479, 20.041], [0.081, 4.975, 20.008], [1.484, 8.261, 18.079], [10.425, 10.232, 23.468], [2.36, 4.53, 16.261], [4.172, 3.162, 19.839], [3.881, 1.49, 23.838], [5.465, 3.347, 18.034], [7.758, 1.484, 22.369], [5.303, 1.448, 19.863], [3.922, 6.733, 21.883], [6.693, 1.194, 16.508], [9.137, 8.485, 23.842], [0.049, 1.325, 19.613], [2.797, 6.743, 18.137], [3.878, 4.987, 23.843], [6.32, 4.983, 23.893], [3.916, 3.24, 21.883], [6.703, 4.989, 18.616], [5.175, 6.734, 23.469], [6.761, 8.427, 18.542], [2.51, 4.985, 22.367], [9.519, 3.195, 19.692], [9.463, 6.642, 19.756], [4.118, 6.763, 19.77], [6.641, 3.234, 22.079], [10.428, 6.734, 23.464], [8.115, 10.424, 18.347], [0.163, 6.472, 17.958], [0.611, 8.342, 16.206], [7.994, 3.277, 18.334], [9.167, 3.233, 21.885], [1.563, 4.93, 18.394], [3.981, 3.467, 16.403], [7.758, 4.984, 22.368], [3.978, 10.152, 19.733], [9.17, 10.232, 21.885], [1.071, 4.984, 23.89], [5.302, 4.953, 20.04], [9.368, 10.282, 19.871], [1.071, 1.483, 23.896], [6.327, 8.485, 23.894], [6.644, 10.233, 22.076], [5.17, 3.234, 23.466], [3.407, 1.583, 16.845], [3.03, 10.104, 14.793], [6.646, 6.735, 22.082], [5.178, 10.232, 23.467], [1.394, 10.234, 22.08], [3.921, 10.231, 21.886], [10.484, 8.61, 19.4], [9.171, 6.735, 21.882], [2.946, 3.407, 18.322], [2.513, 8.485, 22.369], [2.507, 1.484, 22.369], [2.807, 1.439, 20.175], [2.741, 5.061, 20.199], [1.397, 6.736, 22.074], [8.111, 6.595, 18.231], [10.421, 3.233, 23.469], [2.61, 9.945, 18.102], [7.762, 8.484, 22.37], [1.077, 8.482, 23.892], [2.725, 8.429, 20.204], [8.058, 1.532, 20.267], [1.541, 1.549, 17.976], [9.619, 6.668, 11.164], [0.303, 3.368, 18.088], [7.722, 8.619, 16.605], [3.71, 0.462, 12.279], [5.614, 6.74, 18.238], [5.373, 9.83, 14.075], [2.963, 6.693, 14.768], [9.117, 7.066, 16.379], [0.852, 10.067, 14.832], [2.283, 8.867, 11.716], [4.741, 0.164, 16.297], [8.467, 0.082, 16.169], [0.104, 0.734, 16.421], [5.453, 10.034, 18.167], [7.865, 5.737, 15.335], [10.287, 3.164, 13.592]]}, "structure_after_r2SCAN": {"cell_angstrom": [10.5, 10.5, 29.0], "elements": "Si O Si O O O O O O Si O O Si O O O Si O O O Si O O O Si O O O O O Si O Si Si Si Si Si Si O O O O O Si Si O O O Si O O Si O Si Si O O Si O Si O O O O Si O O O O O Si O O Hf O O O O O O O O Hf Hf O Hf O O Hf O O O O O O O O O Hf Hf Hf Hf Hf Hf Hf O Hf O O O O O Hf Hf Hf Hf O O O Hf O O O Hf O O O Hf O O O O O Hf Hf O O O O Hf O Hf O O O Lu Lu O O O O O Rb Lu Lu O Lu Lu O O O Rb", "tags": "001010011000010001111111000001010000111000110110110101100110010001101110211221221112112121212112221212111221111211212211222211222212122112121221111111111111111111", "positions_angstrom": [[4.132, 8.754, 5.806], [2.688, 8.373, 5.104], [8.601, 9.522, 12.657], [7.721, 10.191, 6.167], [5.309, 4.775, 15.809], [3.812, 10.216, 6.414], [1.936, 1.716, 5.924], [4.314, 2.389, 10.157], [4.659, 7.989, 12.191], [5.612, 3.394, 6.518], [0.353, 2.418, 8.014], [10.269, 0.332, 6.52], [8.254, 7.881, 8.341], [9.245, 2.596, 10.223], [8.756, 3.938, 7.776], [3.432, 5.638, 8.224], [9.342, 2.672, 8.608], [2.139, 3.605, 10.135], [2.957, 6.071, 11.59], [6.766, 1.76, 10.078], [3.336, 7.675, 11.34], [6.173, 4.209, 10.674], [8.443, 0.338, 11.657], [1.32, 6.161, 9.675], [0.407, 1.832, 6.476], [3.043, 1.366, 8.194], [9.001, 9.326, 8.324], [4.945, 4.82, 6.094], [0.233, 7.231, 5.425], [9.687, 8.411, 12.26], [9.237, 6.753, 5.864], [3.495, 7.815, 9.735], [8.638, 3.799, 6.149], [2.546, 6.866, 8.849], [3.883, 5.871, 6.669], [1.753, 7.31, 5.951], [2.101, -0.009, 11.776], [8.047, 1.794, 11.072], [1.995, 0.912, 10.436], [9.83, 2.774, 5.648], [2.514, 5.866, 5.774], [5.71, 3.415, 8.122], [0.555, 5.046, 11.846], [3.965, 0.331, 13.831], [7.04, 8.724, 5.948], [7.702, 2.806, 12.302], [8.991, 10.068, 14.157], [8.46, 1.379, 8.13], [5.739, 2.973, 9.707], [0.994, 0.377, 12.846], [4.424, 7.41, 6.694], [6.269, 5.508, 14.715], [5.634, 8.903, 5.144], [7.037, 4.316, 12.074], [1.782, 5.061, 10.853], [9.16, 6.843, 7.487], [8.917, 5.226, 5.436], [2.806, 2.107, 9.673], [8.173, 7.324, 9.806], [3.354, 1.25, 6.625], [6.888, 8.104, 7.47], [5.705, 7.065, 14.374], [7.098, 3.296, 5.852], [4.581, 2.198, 6.114], [8.854, 0.055, 7.28], [4.406, 1.667, 14.607], [7.154, 8.74, 12.762], [1.863, 7.658, 7.571], [8.166, 5.42, 12.056], [6.071, 4.631, 13.351], [5.73, 8.343, 13.361], [8.114, 7.74, 5.201], [8.886, 1.36, 23.751], [6.532, 1.468, 18.462], [7.753, 4.933, 20.109], [6.077, 1.358, 23.801], [8.887, 4.863, 23.749], [7.822, 8.287, 20.111], [1.147, 3.109, 21.99], [3.642, 8.359, 23.752], [5.048, 8.35, 19.981], [-0.184, 4.851, 20.049], [1.294, 8.141, 18.016], [10.181, 10.107, 23.378], [2.331, 3.841, 15.431], [3.89, 3.044, 19.651], [3.637, 1.365, 23.747], [5.298, 3.164, 18.038], [7.514, 1.36, 22.278], [5.047, 1.321, 19.829], [3.678, 6.608, 21.792], [6.434, 1.042, 16.469], [8.893, 8.361, 23.752], [-0.163, 1.218, 19.502], [2.556, 6.577, 18.069], [3.634, 4.863, 23.753], [6.076, 4.858, 23.802], [3.672, 3.116, 21.792], [6.438, 4.861, 18.467], [4.931, 6.609, 23.378], [6.581, 8.297, 18.477], [2.266, 4.86, 22.276], [9.256, 3.066, 19.611], [9.182, 6.526, 19.689], [3.92, 6.659, 19.681], [6.397, 3.11, 21.988], [10.184, 6.609, 23.374], [7.922, 10.291, 18.278], [-0.048, 6.349, 17.96], [0.459, 8.186, 16.113], [7.802, 3.143, 18.224], [8.923, 3.108, 21.794], [1.296, 4.854, 18.538], [3.907, 3.139, 16.078], [7.514, 4.86, 22.278], [3.786, 10.045, 19.666], [8.926, 10.108, 21.794], [0.827, 4.86, 23.799], [5.041, 4.842, 19.899], [9.183, 10.18, 19.78], [0.827, 1.358, 23.805], [6.083, 8.361, 23.804], [6.4, 10.108, 21.986], [4.926, 3.11, 23.376], [3.367, 1.429, 17.007], [2.844, 10.068, 14.785], [6.402, 6.611, 21.991], [4.934, 10.108, 23.376], [1.15, 10.11, 21.99], [3.677, 10.106, 21.795], [10.265, 8.506, 19.297], [8.927, 6.611, 21.792], [2.75, 3.512, 18.032], [2.269, 8.361, 22.278], [2.263, 1.36, 22.279], [2.549, 1.363, 20.004], [2.504, 4.899, 20.175], [1.153, 6.611, 21.984], [7.88, 6.485, 18.132], [10.177, 3.108, 23.378], [2.53, 9.734, 17.944], [7.518, 8.36, 22.279], [0.833, 8.358, 23.801], [2.494, 8.317, 20.111], [7.839, 1.414, 20.184], [1.364, 1.51, 17.872], [9.545, 6.623, 11.177], [0.114, 3.291, 18.056], [7.522, 8.514, 16.52], [3.617, 0.405, 12.287], [5.381, 6.66, 18.157], [5.21, 9.71, 14.153], [2.764, 6.354, 14.556], [8.951, 6.987, 16.316], [0.673, 9.982, 14.785], [2.204, 8.817, 11.687], [4.48, -0.096, 16.349], [8.226, 0.002, 16.118], [-0.063, 0.565, 16.443], [5.308, 9.912, 18.179], [7.779, 5.653, 15.251], [10.547, 3.031, 13.602]]}, "run_times": ["melt and quench of 2 cells with the learned potential PET-MAD, 64 runs (162 atoms): 2,003 to 5,338 s each on 4 vCPUs (AMD EPYC, Intel Xeon).", "r²SCAN relaxation, 128 runs (162 atoms): 145 to 901 s each on 16 vCPUs (AMD EPYC, Intel Xeon).", "HSE06 single point, 4 runs (162 atoms): 586 to 920 s each on 16 vCPUs (AMD EPYC, Intel Xeon)."]}